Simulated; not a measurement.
{"material": "SiH on MgAl₂Se₄", "family": "stacked monolayers of unlike semiconductors", "design": {"first": "MgAl2Se4", "second": "SiH"}, "method": "VASP, version 6.6.1. Each free sheet is relaxed in r²SCAN+rVV10 within its structure type, after a rough relaxation in PBEsol. Its band edges against the vacuum are HSE06's, plus the shift that spin–orbit coupling gives them in r²SCAN. A common cell of the two, strained by up to about 3% and relaxed in r²SCAN+rVV10, gives the binding energy, the spacing, and the dipole that joining makes, which is added to the free sheets' offsets.", "check_against_measurements": {"summary": "No barrier for electrons was scored against a measurement in this family. Five between dichalcogenides of Mo, W or Pt were missed by 0.07 eV on average (Baranowski 2017, Li 2021, Catanzaro 2023, Zhao 2024, Zhang 2025). The one that was found for another sheet, from MoS₂ into BN, is converted from two measurements for holes that disagree (Xing 2020, Huberich 2026), and the calculation is 1.3 eV under their mean. The barrier for holes failed its check, mostly through doubtful measurements that it missed by up to 2.8 eV, as from WSe₂ into SnS₂ (Zribi 2019). It was 0.4 to 0.5 eV too small into BN from three dichalcogenides (Ulstrup 2019, Sushko 2020, Magorrian 2022), and 0.4 too large from MoSe₂ into PbI₂ (Xiao 2020). From WS₂ into GaS it is 0.97 eV, against 0.58 for stoichiometric GaS and 0.92 for a sulphur-poor film (Lu 2021). The least change below is a guess from those misses. No binding energy was checked.", "properties": {"barrier for electrons": {"bar": "unchecked", "least_change_taken_as_resolved": "0.6 eV"}}, "failed": {"barrier for holes": "an error in a change of 1.12 eV, against a bar of 0.35 and 1.07 for predicting no change, mostly through three doubtful measurements among nine"}}, "no_result": "The stack's relaxation did not settle.", "run_times": ["r²SCAN+rVV10 relaxation of a free sheet in VASP, on 8×8 k-points, 2 runs (4 to 7 atoms): 206 to 272 s each on 16 vCPUs (AMD EPYC).", "r²SCAN and HSE06 bands of a free sheet in VASP, on 12×12 k-points, 2 runs (4 to 7 atoms): 108 to 394 s each on 16 vCPUs (AMD EPYC, Intel Xeon).", "r²SCAN bands of a free sheet with spin–orbit coupling in VASP, on 24×24 k-points, 2 runs (4 to 7 atoms): 93 to 183 s each on 16 vCPUs (AMD EPYC).", "r²SCAN+rVV10 search for the stack's spacing in VASP, on 2×2 k-points (77 atoms): 205 s on 60 vCPUs (Intel Xeon).", "r²SCAN+rVV10 relaxation of the stack in VASP, on 2×2 k-points, 5 runs (77 atoms): 720 to 819 s each on 60 vCPUs (AMD EPYC, Intel Xeon)."]}